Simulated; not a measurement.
{"formula": "Ba2Pt3ZnGa4", "space_group": "P-4m2", "property": "orbital make-up of the electronic states", "method": {"name": "r²SCAN, with Löwdin's projections of the states", "program": "our DFT code", "known_error": "In our tests on 61 crystals, our DFT code and VASP agreed within 0.05 eV on a centre and 1 point on a share nine times in ten, but another choice of orbitals often changes a share by 10 to 60% of itself, and typically moves a centre by 0.1 eV, or by 0.3 for an early metal's d and 0.7 for a metal's p."}, "notes": ["Our DFT code projects the states on free atoms' orbitals, made orthogonal by Löwdin's method, and our own script averages over energy, so counts and shares are approximate.", "A shell's centre is the mean energy of the middle 80% of its filled states, over all its element's atoms, and its marks are the means around their 10% and 90% points. Its count includes its share of the bonds, so a formally empty shell has one too.", "In our tests against measurement (in arXiv:1505.05245 and arXiv:2007.11150), r²SCAN put the d states of Zn and Cd 1.6 to 3.2 eV too high.", "Energies are from the Fermi level, and states are counted down to −12 eV, or −17 for Ba 5p, Zn 3d, Ga 4s and Ga 4p. A shell may have gaps between its marks, so its centre is a mean and needn't be a level. Weight in a distant band can pull a mark far out, and the centre too.", "Densities of states are of both spins, and are converged to about 5%, except beside narrow peaks and in dips. Those at the Fermi level are averaged over about 0.1 eV, so beside a steep edge they take in its tail.", "The rest of the states lies in shells that aren't named, such as most elements' outer s, or in no orbital, as between the atoms. Most metals' empty p shells aren't projected on, so their neighbours' counts and shares take in part of that weight.", "The empty d shell of Ba is projected on for the shares, and not for the counts.", "The d shell of Ba is wide enough to take in part of the neighbours' states, so its weight at the Fermi level can be too high.", "These states are calculated without spin–orbit coupling, which would split Ba 5p and Pt 5d."], "structure": {"cell": {"a": 4.496, "c": 10.497}, "sites": [["Ba", "2g", 0, 0.5, 0.2487], ["Pt", "1a", 0, 0, 0], ["Pt", "2g", 0, 0.5, 0.6223], ["Zn", "1b", 0.5, 0.5, 0], ["Ga", "1c", 0.5, 0.5, 0.5], ["Ga", "1d", 0, 0, 0.5], ["Ga", "2g", 0, 0.5, 0.8761]], "relaxed_in": "r²SCAN", "starting_structure": "a calculated one from the Alexandria database"}, "values": {"filled_shells": {"Ba 5p": {"electrons_per_atom": 5.9, "centre_eV": -13.29, "lower_mark_eV": -13.5, "upper_mark_eV": -11.9}, "Pt 5d": {"electrons_per_atom": 9.1, "centre_eV": -3.28, "lower_mark_eV": -4.7, "upper_mark_eV": -1.9}, "Zn 3d": {"electrons_per_atom": 10.0, "centre_eV": -7.51, "lower_mark_eV": -7.9, "upper_mark_eV": -7.0}, "Ga 4s": {"electrons_per_atom": 1.4, "centre_eV": -6.3, "lower_mark_eV": -8.5, "upper_mark_eV": -1.3}, "Ga 4p": {"electrons_per_atom": 2.4, "centre_eV": -3.02, "lower_mark_eV": -7.7, "upper_mark_eV": -0.3}}, "states_at_the_fermi_level_per_eV_per_atom": 0.51, "mean_states_per_eV_per_atom_in_ranges_from_the_fermi_level": {"−1.5 to 0 eV": 0.43, "−0.3 to 0 eV": 0.49, "0 to 0.3 eV": 0.59, "0 to 1.5 eV": 0.46}, "shares_at_the_fermi_level_percent": {"Ga 4p": 49, "Ba 5d": 21, "Pt 5d": 16, "Ga 4s": 5, "the rest": 9}, "states_at_the_fermi_level_per_eV_per_atom_of_its_element": {"Ba 5d": 0.54, "Pt 5d": 0.27, "Zn 3d": 0.014, "Ga 4s": 0.059, "Ga 4p": 0.62}}, "ground_state": {"method": "r²SCAN", "program": "our DFT code", "energy_above_hull_meV_per_atom": 43, "magnetic_order": "none"}, "notes_on_the_results": {"notes": ["Within 1.5 eV of the Fermi level the density of states, per eV and atom and averaged over about 0.1 eV, is highest (0.67) at +0.25 eV. It stays above half of that from −1.28 to +1.13 eV. Within 1.5 eV of the Fermi level it is lowest (0.27) at the lower end of that range."]}, "run_times": {"this_property": ["Our DFT code, r²SCAN single point with density of states, 2 runs (10 atoms, 256 k-points, 1,575-point k-mesh for the density of states): 34 to 42 s each on 16 vCPUs (AMD EPYC).", "Of these, the runs added for the analysis of the shells (methods run: r²SCAN) used 11 vCPU-minutes.", "Of these, the runs added for the analysis of the Fermi level (methods run: r²SCAN) used 9.1 vCPU-minutes.", "A calculation may also rest on runs that weren't added for it."]}}